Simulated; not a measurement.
{"property": "hyperfine couplings of a paramagnetic defect, as ESR and ENDOR would see them", "host": "wurtzite ZnO", "formula": "ZnO", "defect": "Ag on a site of Zn next to N on a site of O", "symbol": "Ag_Zn–N_O", "charge": 1, "spin_S": "1/2", "method": "Every coupling is calculated by DFT, and not measured, in the plane-wave PAW program VASP 6.6.1 (a patched build), with the tensors as in Szász, Hornos, Marsman and Gali (Phys. Rev. B 88, 075202). Each is under its method's name: the screened hybrid HSE06; DD-PBE0, an unscreened hybrid with a share of 1/ε∞ = 0.229 of exact exchange (with ε∞ from r²SCAN in our DFT code); the meta-GGA r²SCAN; or the GGA PBEsol. With less exact exchange a trapped carrier tends to spread further. The cell has 140 sites, on r²SCAN's lattice from our DFT code, with one mean-value k-point, a cutoff of 400 eV and the PAW files Ag_sv_GW, N, O and Zn_GW. The starting structure and the spin came from an earlier search over sites, shapes and spins, in r²SCAN and HSE06 in our DFT code. HSE06 relaxed it at that spin, aiming at forces under 0.05 eV/Å. Each method was then made self-consistent at that one structure and spin, from HSE06's orbitals. To show the one k-point's error, which is probably smaller in the hybrids, PBEsol was also run on a 2×2×2 Monkhorst–Pack mesh. The contact term includes VASP's perturbative term for the core's polarisation at Ag, N and O, which VASP finds with a GGA's potential in every method. It leaves out the frozen core's polarisation at Zn. The calculation is scalar-relativistic, with no spin–orbit coupling, and so has no g shift and no orbital term. It has no vibrations either. Nuclear spins, moments and abundances are from EasySpin's table, after Stone (IAEA INDC(NDS)-0658 and 0650). For Zn the quadrupole moment is from Stone's later table (INDC(NDS)-0833).", "lab_check": "For transition-metal guests' own nuclei, the method missed its check against 28 measured couplings: HSE06's median error in a coupling's size was 39%, with 8 within 30%. DD-PBE0's was 39%, r²SCAN's 51% and PBEsol's 48%. Even the 16 d³ and d⁵ ions of V to Fe, which have little orbital moment, were all too small in size in HSE06, by 30 to 57%. The 5 d⁷ and d⁸ ions of Co, Ni and Cu, whose orbital term is left out, were all too large, by 15 to 216%. For nuclei other than transition-metal guests' own, the method passed its check against 73 measured couplings of 45 centres: HSE06's median error in a coupling's size was 7%, with 65 within 30%. DD-PBE0's was 7%, r²SCAN's 10% and PBEsol's 19%. HSE06's median error in 16 measured quadrupole couplings' sizes was 8%, and 58 of 71 centres had the point group of their source's model. Signs weren't checked, and many of the measured values were read from abstracts or from others' tables. Another 8 measured centres have no finished calculation.", "known_error": "In tests in HSE06 on a few centres, the largest coupling of the atom with the most spin changed by up to 7% in a cell twice as large (5 centres, in SiC, AlN, Si₃N₄ and HfO₂), by up to 3% with a higher cutoff and finer grids (9 centres), and by under 1% when relaxed further (10). In the first two of those tests, weaker couplings changed by up to 11% and 6%. All of those were at the Γ point. For five more centres in smaller cells of InGaZnO₄, In₂O₃ and ZnO, three of them at a mean-value point, the higher cutoff and finer grids changed none by over 4%. In narrower gaps the spin reaches further, and the errors are larger: for Se⁺ in Si, in PBEsol, 512 sites on a mesh changed the nearest Si's coupling by about 20%, and a weaker one by over a factor of two. Each PAW file was tested on a few small radicals or free ions, against all-electron X2C in PySCF in the same functional, with the coupling's operator by our own code. Each isotope below has VASP's error in a for the worst test with s-like spin, and for the worst with pure p or d spin, whose a comes from polarisation alone, where there was such a test. Those errors are percentages of the all-electron HSE06 value, and a positive one lies on the side away from zero. With p or d spin, much of r²SCAN's and PBEsol's difference from HSE06 in a is this error in the core's treatment, so b and the atoms' spins compare the functionals more fairly. The field gradients weren't tested in that way. Quadrupole couplings of B, Zn, Ga, Ge and In may be somewhat off. Searching 61 defects again, with three times the random moves, found a lower state at 7 of their 183 stable charges (4%).", "definitions": "Couplings are for H = S·A·I, with the state's whole spin S, and include the sign of the isotope's magnetic moment. The isotropic part a is the contact term. The axial part b is half of the dipolar principal value of largest size, so an axial tensor has a + 2b along its axis and a − b across it. At g = 2, 28.0 MHz splits a line by 1 mT. Vzz is the electric field gradient's principal value of largest size, and η is |Vxx − Vyy|/|Vzz|. In the methods other than HSE06, b and Vzz are from the principal values whose axes lie nearest to HSE06's. An atom's spin is the net spin, in electrons, of all the space that is nearer to it than to any other atom, so a vacancy's is shared among its neighbours. The parts by angular momentum are those within its PAW sphere, which misses much of a diffuse orbital and can take in some of a neighbour's. Places are in Å from the defect's middle. They and the axes are in the Cartesian frame of the primitive cell below. A small v is a vacancy.", "notes": ["In the search this charge was never the lowest, at any Fermi level in the gap, so it would be seen only out of equilibrium, as after light or irradiation.", "Another state, with S = 3/2, was relaxed too, and in HSE06 lies 0.04 eV above this one, which is too close to tell which is the ground state.", "Spin lies in the d shell of Ag. Except in high-spin d⁵ and octahedral d³, the missing orbital term can change its couplings by up to a factor of three, or even their sign."], "structure_in_HSE06": {"in_words": "One Ag lies 0.82 Å from a 4-fold site of Zn, with 1 N at 2.12 Å, 4 O at 2.32 to 2.72 Å and 3 Zn at 2.71 to 2.80 Å. One N lies 0.80 Å from a 4-fold site of O, with 1 O at 1.27 Å, 1 Zn at 1.99 Å and 1 Ag at 2.12 Å. A 4-fold site of O is empty, 1.27 Å from the Ag and 2.49 Å from the N. Those two atoms are 2.12 Å apart. Of the host's other atoms, these have drawn apart: Zn–O from 1.97 to 2.94 Å.", "atoms_as_element_x_y_z_spin": ["Ag -0.39 0.22 -0.68 -0.04", "N -0.32 0.18 1.44 0.96", "O -1.37 0.80 1.78 0.37", "Zn 1.06 -0.62 2.63 0.03", "Zn 2.32 0.56 -0.10 -0.09", "Zn 0.68 -2.30 -0.11 -0.09", "Zn 0.75 -0.43 -3.05 -0.05", "O -2.60 -0.47 -0.82 0.00", "O -0.90 2.49 -0.81 0.00", "O -0.91 0.53 -3.32 -0.03"]}, "spin_on_all_atoms_by_element": {"HSE06": {"Ag": -0.04, "N": 0.96, "O": 0.27, "Zn": -0.19}, "DD-PBE0": {"Ag": -0.04, "N": 0.95, "O": 0.27, "Zn": -0.18}, "r²SCAN": {"Ag": 0.0, "N": 0.83, "O": 0.26, "Zn": -0.08}, "PBEsol": {"Ag": 0.02, "N": 0.71, "O": 0.28, "Zn": 0.0}, "PBEsol on the mesh": {"Ag": 0.02, "N": 0.71, "O": 0.28, "Zn": -0.01}}, "isotopes": {"¹⁰⁷Ag": {"I": "1/2", "γ/2π_MHz/T": -1.731, "natural_abundance_percent": 51.839, "tests_on_radicals": {"with pure d spin": {"all_electron_a_in_HSE06_MHz": 108, "VASP's_error_percent": {"HSE06": 2}}, "with s-like spin": {"all_electron_a_in_HSE06_MHz": -1759, "VASP's_error_percent": {"HSE06": 1, "r²SCAN": 1, "PBEsol": 0}}, "VASP's_error_in_b_in_HSE06_percent": 1}}, "¹⁴N": {"I": "1", "γ/2π_MHz/T": 3.078, "Q_barn": 0.02044, "natural_abundance_percent": 99.632, "tests_on_radicals": {"with s-like spin": {"all_electron_a_in_HSE06_MHz": 127, "VASP's_error_percent": {"HSE06": 2, "r²SCAN": 13, "PBEsol": 5}}, "with pure p spin": {"all_electron_a_in_HSE06_MHz": 26.2, "VASP's_error_percent": {"HSE06": 6, "r²SCAN": 67, "PBEsol": 22}}, "VASP's_error_in_b_in_HSE06_percent": 3}}, "¹⁷O": {"I": "5/2", "γ/2π_MHz/T": -5.774, "Q_barn": -0.0256, "natural_abundance_percent": 0.038, "tests_on_radicals": {"with s-like spin": {"all_electron_a_in_HSE06_MHz": -275, "VASP's_error_percent": {"HSE06": 3, "r²SCAN": 15, "PBEsol": 6}}, "with pure p spin": {"all_electron_a_in_HSE06_MHz": -58.8, "VASP's_error_percent": {"HSE06": 5, "r²SCAN": 69, "PBEsol": 19}}, "VASP's_error_in_b_in_HSE06_percent": 2}}, "⁶⁷Zn": {"I": "5/2", "γ/2π_MHz/T": 2.669, "Q_barn": 0.122, "natural_abundance_percent": 4.1, "tests_on_radicals": {"with s-like spin": {"all_electron_a_in_HSE06_MHz": 577, "VASP's_error_percent": {"HSE06": -2, "r²SCAN": -1, "PBEsol": 0}}, "VASP's_error_in_b_in_HSE06_percent": 3}}}, "about_the_shells": "No symmetry was imposed on the runs. The approximate point group has those of the crystal's operations that keep the nearby atoms within 0.07 Å (0.2 Å in a flexible network, if its bonds match), and the main spins and their couplings within 15%, in HSE06 or on a mesh if one was run. Spins and tensors are averaged over it, since the supercell and its k-point often have less symmetry than the defect. Where they split like nuclei by more than that, the group found is too low. A shell is the nuclei of one element that lie about as far from the defect's middle and whose principal values match within about 5% of the largest, by symmetry or by chance. Its values are their mean, and its place, neighbours and axis are those of one of them. Only the defect's own atoms, those with the most spin and the most strongly coupled are given, and none that lies nearly as close to the defect's image in the next cell. The values are for one frozen structure, whose spin can be gathered on fewer atoms than ESR finds. A real centre that hops or tunnels between like distortions shows their average, and one on another of the host's sites may differ.", "approximate_point_group": "Cs", "shells": [{"nucleus": "¹⁰⁷Ag", "count": 1, "role": "the defect's own", "place_Å": "-0.39 0.22 -0.68", "from_the_nearest_atom_with_the_most_spin_Å": 2.12, "neighbours": "1 N at 2.12 Å, 2 O at 2.32 to 2.33 Å and 1 Zn at 2.71 Å", "spin_on_each_atom": {"HSE06": -0.043, "DD-PBE0": -0.039, "r²SCAN": -0.004, "PBEsol": 0.02, "PBEsol on the mesh": 0.02}, "spin_in_its_sphere_in_HSE06": {"s": -0.023, "p": -0.005, "d": 0.072, "f": 0.001}, "isotropic_a_MHz": {"HSE06": 257, "DD-PBE0": 243, "r²SCAN": 148, "PBEsol": 73.8, "PBEsol on the mesh": 74.3}, "core's_part_of_a_in_HSE06_MHz": 4.55, "axial_b_MHz": {"HSE06": 12.3, "DD-PBE0": 11.9, "r²SCAN": 8.09, "PBEsol": 5.24, "PBEsol on the mesh": 5.24}, "principal_values_in_HSE06_MHz": [282, 256, 233]}, {"nucleus": "¹⁴N", "count": 1, "role": "the defect's own and the one with the most spin in HSE06", "place_Å": "-0.32 0.18 1.44", "neighbours": "1 O at 1.27 Å, 1 Zn at 1.99 Å and 1 Ag at 2.12 Å", "spin_on_each_atom": {"HSE06": 0.962, "DD-PBE0": 0.947, "r²SCAN": 0.831, "PBEsol": 0.707, "PBEsol on the mesh": 0.707}, "spin_in_its_sphere_in_HSE06": {"s": 0.022, "p": 0.676}, "isotropic_a_MHz": {"HSE06": 25.9, "DD-PBE0": 24.3, "r²SCAN": 52.3, "PBEsol": 17.2, "PBEsol on the mesh": 17.0}, "core's_part_of_a_in_HSE06_MHz": -55.6, "axial_b_MHz": {"HSE06": 30.8, "DD-PBE0": 30.9, "r²SCAN": 34.3, "PBEsol": 32.4, "PBEsol on the mesh": 32.4}, "principal_values_in_HSE06_MHz": [87.4, -31.8, 22.1], "quadrupole_coupling_eQVzz/h_MHz": {"HSE06": 2.29, "DD-PBE0": 2.3, "r²SCAN": 2.38, "PBEsol": 2.31, "PBEsol on the mesh": 2.3}, "η_in_HSE06": 0.38}, {"nucleus": "¹⁷O", "count": 1, "place_Å": "-1.37 0.80 1.78", "from_the_nearest_atom_with_the_most_spin_Å": 1.27, "neighbours": "1 N at 1.27 Å and 2 Zn at 2.10 Å", "spin_on_each_atom": {"HSE06": 0.372, "DD-PBE0": 0.367, "r²SCAN": 0.303, "PBEsol": 0.265, "PBEsol on the mesh": 0.266}, "spin_in_its_sphere_in_HSE06": {"s": 0.006, "p": 0.302}, "isotropic_a_MHz": {"HSE06": -39.0, "DD-PBE0": -36.4, "r²SCAN": -48.7, "PBEsol": -11.6, "PBEsol on the mesh": -11.6}, "core's_part_of_a_in_HSE06_MHz": 56.3, "axial_b_MHz": {"HSE06": 36.1, "DD-PBE0": 35.5, "r²SCAN": 29.1, "PBEsol": 24.3, "PBEsol on the mesh": 24.3}, "principal_values_in_HSE06_MHz": [-92.8, -57.4, 33.1], "axis_of_b_in_HSE06": "0.84 -0.49 -0.24", "quadrupole_coupling_eQVzz/h_MHz": {"HSE06": -8.56, "DD-PBE0": -8.52, "r²SCAN": -8.4, "PBEsol": -7.72, "PBEsol on the mesh": -7.72}, "η_in_HSE06": 0.52}, {"nucleus": "⁶⁷Zn", "count": 2, "place_Å": "0.68 -2.30 -0.11", "from_the_nearest_atom_with_the_most_spin_Å": 3.09, "neighbours": "3 O at 1.94 to 1.96 Å", "spin_on_each_atom": {"HSE06": -0.091, "DD-PBE0": -0.087, "r²SCAN": -0.049, "PBEsol": -0.022, "PBEsol on the mesh": -0.022}, "spin_in_its_sphere_in_HSE06": {"s": -0.014, "p": -0.02, "d": -0.003}, "isotropic_a_MHz": {"HSE06": -60.1, "DD-PBE0": -57.6, "r²SCAN": -33.7, "PBEsol": -16.7, "PBEsol on the mesh": -16.8}, "axial_b_MHz": {"HSE06": -4.05, "DD-PBE0": -3.91, "r²SCAN": -2.37, "PBEsol": -1.13, "PBEsol on the mesh": -1.12}, "principal_values_in_HSE06_MHz": [-68.2, -56.3, -55.8], "axis_of_b_in_HSE06": "0.01 0.95 -0.32", "quadrupole_coupling_eQVzz/h_MHz": {"HSE06": 24.1, "DD-PBE0": 24.1, "r²SCAN": 22.8, "PBEsol": 22.6, "PBEsol on the mesh": 22.6}, "η_in_HSE06": 0.21}, {"nucleus": "¹⁷O", "count": 1, "place_Å": "-0.91 0.53 -3.32", "from_the_nearest_atom_with_the_most_spin_Å": 4.8, "neighbours": "4 Zn at 1.93 to 2.03 Å", "spin_on_each_atom": {"HSE06": -0.026, "DD-PBE0": -0.026, "r²SCAN": -0.017, "PBEsol": -0.01, "PBEsol on the mesh": -0.01}, "spin_in_its_sphere_in_HSE06": {"s": -0.002, "p": -0.023}, "isotropic_a_MHz": {"HSE06": 11.4, "DD-PBE0": 10.9, "r²SCAN": 6.9, "PBEsol": 2.83, "PBEsol on the mesh": 2.95}, "core's_part_of_a_in_HSE06_MHz": -3.67, "axial_b_MHz": {"HSE06": 4.3, "DD-PBE0": 4.24, "r²SCAN": 2.77, "PBEsol": 1.57, "PBEsol on the mesh": 1.48}, "principal_values_in_HSE06_MHz": [20.0, 7.12, 7.06], "axis_of_b_in_HSE06": "0.53 -0.30 0.79", "quadrupole_coupling_eQVzz/h_MHz": {"HSE06": -1.57, "DD-PBE0": -1.57, "r²SCAN": -1.55, "PBEsol": -1.54, "PBEsol on the mesh": -1.5}, "η_in_HSE06": 0.53}, {"nucleus": "¹⁷O", "count": 2, "place_Å": "2.31 2.39 -0.76", "from_the_nearest_atom_with_the_most_spin_Å": 4.08, "neighbours": "4 Zn at 1.94 to 1.98 Å", "spin_on_each_atom": {"HSE06": -0.016, "DD-PBE0": -0.016, "r²SCAN": -0.01, "PBEsol": -0.004, "PBEsol on the mesh": -0.005}, "spin_in_its_sphere_in_HSE06": {"s": -0.001, "p": -0.012}, "isotropic_a_MHz": {"HSE06": 9.57, "DD-PBE0": 9.22, "r²SCAN": 5.5, "PBEsol": 2.29, "PBEsol on the mesh": 2.38}, "core's_part_of_a_in_HSE06_MHz": -1.95, "axial_b_MHz": {"HSE06": 2.43, "DD-PBE0": 2.37, "r²SCAN": 1.47, "PBEsol": 0.62, "PBEsol on the mesh": 0.67}, "principal_values_in_HSE06_MHz": [14.4, 7.32, 6.97], "axis_of_b_in_HSE06": "0.51 0.86 0.05", "quadrupole_coupling_eQVzz/h_MHz": {"HSE06": -0.75, "DD-PBE0": -0.74, "r²SCAN": -0.65, "PBEsol": -0.6, "PBEsol on the mesh": -0.59}, "η_in_HSE06": 0.37}, {"nucleus": "⁶⁷Zn", "count": 2, "place_Å": "-0.95 2.70 2.55", "from_the_nearest_atom_with_the_most_spin_Å": 2.83, "neighbours": "4 O at 1.92 to 2.10 Å", "spin_on_each_atom": {"HSE06": 0.013, "DD-PBE0": 0.014, "r²SCAN": 0.015, "PBEsol": 0.019, "PBEsol on the mesh": 0.019}, "spin_in_its_sphere_in_HSE06": {"s": 0.002, "p": 0.006, "d": 0.006}, "isotropic_a_MHz": {"HSE06": 9.73, "DD-PBE0": 10.0, "r²SCAN": 12.5, "PBEsol": 14.3, "PBEsol on the mesh": 14.2}, "axial_b_MHz": {"HSE06": 2.04, "DD-PBE0": 2.08, "r²SCAN": 2.18, "PBEsol": 2.54, "PBEsol on the mesh": 2.55}, "principal_values_in_HSE06_MHz": [13.8, 8.0, 7.38], "axis_of_b_in_HSE06": "0.21 0.91 0.37", "quadrupole_coupling_eQVzz/h_MHz": {"HSE06": 30.6, "DD-PBE0": 30.7, "r²SCAN": 30.2, "PBEsol": 30.6, "PBEsol on the mesh": 30.7}, "η_in_HSE06": 0.19}, {"nucleus": "¹⁷O", "count": 2, "place_Å": "2.30 -3.17 -0.76", "from_the_nearest_atom_with_the_most_spin_Å": 4.78, "neighbours": "4 Zn at 1.95 to 1.99 Å", "spin_on_each_atom": {"HSE06": -0.016, "DD-PBE0": -0.015, "r²SCAN": -0.01, "PBEsol": -0.005, "PBEsol on the mesh": -0.005}, "spin_in_its_sphere_in_HSE06": {"s": -0.001, "p": -0.013}, "isotropic_a_MHz": {"HSE06": 7.51, "DD-PBE0": 7.24, "r²SCAN": 4.25, "PBEsol": 1.76, "PBEsol on the mesh": 1.9}, "core's_part_of_a_in_HSE06_MHz": -1.98, "axial_b_MHz": {"HSE06": 2.45, "DD-PBE0": 2.41, "r²SCAN": 1.6, "PBEsol": 0.78, "PBEsol on the mesh": 0.74}, "principal_values_in_HSE06_MHz": [12.4, 5.13, 5.0], "axis_of_b_in_HSE06": "-0.48 0.88 -0.04", "quadrupole_coupling_eQVzz/h_MHz": {"HSE06": -0.9, "DD-PBE0": -0.9, "r²SCAN": -0.87, "PBEsol": -0.81, "PBEsol on the mesh": -0.82}, "η_in_HSE06": 0.26}], "agreement_between_methods": {"about": "Each is against HSE06. The overlap is 1 − Σ|s − s′|/Σ(|s| + |s′|) over all atoms, and is 1 where their spins are the same. The counts and the mean are over the shells above that have a principal value of 5 MHz or more in HSE06, and the mean is of the changes' sizes, in the principal value whose axis lies nearest to that of HSE06's largest. DD-PBE0 has nearly HSE06's share of exact exchange in this host, so their agreement is little test.", "DD-PBE0": {"overlap_of_the_atoms'_spins": 0.99, "shells_with_the_same_sign_of_a": "8 of 8", "same_strongest_shell": true, "mean_change_in_the_largest_principal_value_percent": 3}, "r²SCAN": {"overlap_of_the_atoms'_spins": 0.87, "shells_with_the_same_sign_of_a": "8 of 8", "same_strongest_shell": true, "mean_change_in_the_largest_principal_value_percent": 36}, "PBEsol": {"overlap_of_the_atoms'_spins": 0.75, "shells_with_the_same_sign_of_a": "8 of 8", "same_strongest_shell": true, "mean_change_in_the_largest_principal_value_percent": 52}}, "host_crystal": {"space_group": "P6_3mc", "primitive_cell_Å": ["3.2354 0.0000 0.0000", "-1.6177 2.8020 0.0000", "0.0000 0.0000 5.2115"], "supercell_matrix": [[2, 4, -1], [1, -3, -1], [-4, -3, -1]], "nearest_image_Å": 12.4}, "run_times": ["a rough start in PBEsol or PBEsol+U, an HSE06 relaxation, and the couplings in HSE06 and then in the three other methods, and in PBEsol on a mesh, in VASP (140 atoms): 32,585 s on 32 vCPUs (AMD EPYC).", "a rough start in PBEsol or PBEsol+U and an HSE06 relaxation of the other state, in VASP (140 atoms): 13,681 s on 32 vCPUs (AMD EPYC)."]}